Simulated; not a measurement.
{"formula": "KCdIn6", "space_group": "P4/mmm", "property": "Bader charges", "method": {"name": "r²SCAN, with Bader's analysis of the density", "program": "our DFT code", "known_error": "In our tests on over 100 crystals, our DFT code's and VASP's mean charges of an element differed by 0.01 e in the median, and by about 0.3 e at most, in perchlorates, where our DFT code's match a calculation with all the electrons."}, "notes": ["Sites are numbered by element in the order of the structure's list, and are given only where an element's atoms differ by 0.05 e or more.", "A Bader charge is not an oxidation state: in a salt it's usually smaller, and in an alloy it also counts how the atoms share the space.", "Our own script averages the atoms' charges, and gives any maximum of the density on a bond between two like atoms of a non-metal or metalloid to those atoms.", "Electrons between the atoms, as in an electride, count as an atom's unless the density has a maximum there."], "values": {"mean_charges_e": {"K": 0.78, "Cd": -0.21, "In": -0.09}, "charges_of_unlike_sites_e": {"In1": -0.25, "In2": -0.02}, "mean_basin_volumes_Å3": {"K": 22.9, "Cd": 24.4, "In": 31.3}}, "structure": {"cell": {"a": 5.128, "c": 8.939}, "sites": [["K", "1a", 0, 0, 0], ["Cd", "1b", 0, 0, 0.5], ["In", "2h", 0.5, 0.5, 0.1593], ["In", "4i", 0, 0.5, 0.3272]], "relaxed_in": "r²SCAN", "starting_structure": "a calculated one from the Alexandria database"}, "ground_state": {"method": "r²SCAN", "program": "our DFT code", "energy_above_hull_meV_per_atom": 0, "magnetic_order": "none"}, "run_times": {"this_property": ["Our DFT code, r²SCAN single point with Bader charges (8 atoms, 384 k-points): 33 s on 4 vCPUs (Intel Xeon)."]}}